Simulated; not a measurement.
{"formula": "ScTa2Co9", "space_group": "R-3m", "property": "orbital make-up of the electronic states", "method": {"name": "r²SCAN, with Löwdin's projections of the states", "program": "our DFT code", "known_error": "In our tests on 61 crystals, our DFT code and VASP agreed within 0.05 eV on a centre and 1 point on a share nine times in ten, but another choice of orbitals often changes a share by 10 to 60% of itself, and typically moves a centre by 0.1 eV, or by 0.3 for an early metal's d and 0.7 for a metal's p."}, "notes": ["Our DFT code projects the states on free atoms' orbitals, made orthogonal by Löwdin's method, and our own script averages over energy, so counts and shares are approximate.", "A shell's centre is the mean energy of the middle 80% of its filled states, over all its element's atoms, and its marks are the means around their 10% and 90% points. Its count includes its share of the bonds, so a formally empty shell has one too.", "Energies are from the Fermi level, and states are counted down to −12 eV, or −17 for Sc 3d and Ta 5d. A shell may have gaps between its marks, so its centre is a mean and needn't be a level. Weight in a distant band can pull a mark far out, and the centre too.", "Densities of states are of both spins, and are converged to about 5%, except beside narrow peaks and in dips. Those at the Fermi level are averaged over about 0.1 eV, so beside a steep edge they take in its tail.", "The rest of the states lies in shells that aren't named, such as most elements' outer s, or in no orbital, as between the atoms. Most metals' empty p shells aren't projected on, so their neighbours' counts and shares take in part of that weight.", "The d shell of Sc is wide enough to take in part of the neighbours' states, so its weight in the filled states and at the Fermi level can be too high.", "These states are calculated without spin–orbit coupling, which would split Ta 5d.", "The remaining notes are on the crystal's structure and ground state.", "r²SCAN puts the magnetic metals Cr, Fe and Co too low in energy beside many of their compounds, so one that has been made can seem unstable, most of all where that element is among its competing phases.", "r²SCAN can give a metal moments that are too large, or that the real one lacks, and can choose the wrong order."], "values": {"filled_shells": {"Sc 3d": {"electrons_per_atom": 1.9, "centre_eV": -2.49, "lower_mark_eV": -5.1, "upper_mark_eV": -0.4}, "Ta 5d": {"electrons_per_atom": 4.2, "centre_eV": -2.58, "lower_mark_eV": -5.2, "upper_mark_eV": -0.3}, "Co 3d": {"electrons_per_atom": 7.8, "centre_eV": -2.84, "lower_mark_eV": -4.7, "upper_mark_eV": -0.9}}, "states_at_the_fermi_level_per_eV_per_atom": 1.03, "mean_states_per_eV_per_atom_in_ranges_from_the_fermi_level": {"−1.5 to 0 eV": 0.87, "−0.3 to 0 eV": 1.27, "0 to 0.3 eV": 1.16, "0 to 1.5 eV": 1.1}, "shares_at_the_fermi_level_percent": {"Co 3d": 70, "Ta 5d": 14, "Sc 3d": 5, "the rest": 10}, "states_at_the_fermi_level_per_eV_per_atom_of_its_element": {"Sc 3d": 0.66, "Ta 5d": 0.89, "Co 3d": 0.96}}, "structure": {"cell": {"a": 4.751, "c": 23.532}, "sites": [["Sc", "3a", 0, 0, 0], ["Ta", "6c", 0, 0, 0.1432], ["Co", "3b", 0, 0, 0.5], ["Co", "6c", 0, 0, 0.3336], ["Co", "18h", 0.1656, 0.8344, 0.2489]], "relaxed_in": "r²SCAN", "starting_structure": "a calculated one from the Alexandria database"}, "ground_state": {"method": "r²SCAN", "program": "our DFT code", "energy_above_hull_meV_per_atom": 49, "magnetic_order": "ferromagnetic"}, "notes_on_the_results": {"notes": ["Within 1.5 eV of the Fermi level the density of states, per eV and atom and averaged over about 0.1 eV, is highest (1.41) at −0.20 eV. Within 1.5 eV of the Fermi level it is lowest (0.56) at −1.00 eV."]}, "run_times": {"this_property": ["Our DFT code, r²SCAN single point with density of states (12 atoms, 9×9×9 k-mesh, 16×16×16 k-mesh for the density of states, spin-polarised): 3.0 min on 16 vCPUs (Intel Xeon)."]}}